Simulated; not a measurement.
{"formula": "Ba3Fe2TeO9", "space_group": "P6_3mc", "property": "band gap", "method": {"name": "HSE06, without phonons or spin–orbit coupling, but for the values that name the coupling", "program": "dft", "known_error": "In our tests on 44 magnetic insulators of 3d metals, HSE06 missed the measured gap, mostly an edge of absorption, by 0.7 eV on average, and was usually too wide."}, "notes": ["Excitations within a partly filled d shell can absorb light far below this gap.", "That is with the moments along c, and is only an estimate, since a magnet's band edges may be other states in the two methods.", "The remaining notes are on the crystal's structure and ground state.", "r²SCAN+U can choose the wrong magnetic order, or give one to a crystal that really has none."], "values": {"band_gap_eV": 3.85, "gap_type": "direct", "valence_top_at": "A", "conduction_bottom_at": "A", "least_direct_gap_eV": 3.85, "band_gap_with_spin_orbit_eV": 3.84, "sizes_of_the_largest_moments_within_atomic_spheres_μB": {"Fe": 3.9}}, "structure": {"cell": {"a": 5.783, "c": 14.256}, "sites": [["Ba", "2a", 0, 0, 0], ["Ba", "2b", "1/3", "2/3", 0.1522], ["Ba", "2b", "1/3", "2/3", 0.8367], ["Fe", "2a", 0, 0, 0.2383], ["Fe", "2b", "1/3", "2/3", 0.6057], ["Te", "2b", "1/3", "2/3", 0.4072], ["O", "6c", 0.1647, 0.8353, 0.668], ["O", "6c", 0.173, 0.827, 0.3327], ["O", "6c", 0.4844, 0.5156, 0.4927]], "relaxed_in": "r²SCAN+U (U = 2.5 eV on Fe)", "starting_structure": "a calculated one from the Materials Project"}, "ground_state": {"method": "r²SCAN+U", "program": "dft", "energy_above_hull_meV_per_atom": 0, "band_gap_eV": 2.84, "band_gap_with_spin_orbit_eV": 2.83, "magnetic_order": "antiferromagnetic"}, "notes_on_the_results": {"notes": ["The gap with spin–orbit coupling is HSE06's, less the 0.01 eV that the coupling takes from the gap in r²SCAN+U on this structure."]}, "run_times": {"this_property": ["HSE06 single point with band energies (30 atoms, 32 k-points, bands at 4 k-points, spin-polarised): 3.0 min on 16 vCPUs (AMD EPYC)."]}}